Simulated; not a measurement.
{"formula": "Sr2Nb2O7", "space_group": "Cmc2_1", "property": "relaxed structure and ground state", "method": {"name": "r²SCAN0", "program": "dft", "in_general": "The crystal is relaxed with density functional theory in a plane-wave PAW code, using r²SCAN0, a hybrid of r²SCAN with a quarter of exact exchange, with spin. DFT starts from a learned potential's guess (PET-MAD or PET-OMat) where that lies near the starting structure, and from the starting structure too where the guess goes far. A few collinear magnetic orders are tried wherever a moment survives, and the relaxation keeps the starting symmetry unless such an order lowers it. All this is at 0 K, for perfectly ordered crystals, without zero-point energy, spin–orbit coupling, a Hubbard U or long-range dispersion forces. Here r²SCAN relaxes each crystal first and searches its magnetic orders. r²SCAN0 then relaxes it again on a coarser k-mesh, and its energy is corrected to the usual mesh by the change that r²SCAN shows between the two. In HSE06, where we tested it, that leaves an error of about 2 meV per atom in an insulator, and up to 20 in a metal. Where both functionals give a crystal no moments and a gap of over 0.15 eV, and r²SCAN shows that the coarser mesh displaces its structure, that is corrected in the same way."}, "structure": {"cell": {"a": 3.937, "b": 26.804, "c": 5.698}, "sites": [["Sr", "4a", 0, 0.0514, 0], ["Sr", "4a", 0, 0.2086, 0.4384], ["Nb", "4a", 0, 0.3387, 0.4695], ["Nb", "4a", 0, 0.4423, 0.9985], ["O", "4a", 0, 0.0484, 0.5242], ["O", "4a", 0, 0.1505, 0.0021], ["O", "4a", 0, 0.2867, 0.6828], ["O", "4a", 0, 0.3001, 0.2102], ["O", "4a", 0, 0.391, 0.7903], ["O", "4a", 0, 0.407, 0.2986], ["O", "4a", 0, 0.4931, 0.7531]], "relaxed_in": "r²SCAN0", "starting_structure": "a measured one from the Crystallography Open Database", "before_relaxation": {"space_group": "Cmc2_1", "cell": {"a": 3.933, "b": 26.726, "c": 5.683}, "sites": [["Sr", "4a", 0, 0.0516, 0], ["Sr", "4a", 0, 0.2059, 0.437], ["Nb", "4a", 0, 0.3381, 0.4685], ["Nb", "4a", 0, 0.4423, 0.9971], ["O", "4a", 0, 0.05, 0.5283], ["O", "4a", 0, 0.15, 0.0103], ["O", "4a", 0, 0.287, 0.6873], ["O", "4a", 0, 0.299, 0.2033], ["O", "4a", 0, 0.387, 0.8023], ["O", "4a", 0, 0.408, 0.2983], ["O", "4a", 0, 0.493, 0.7493]]}}, "values": {"volume_Å3_per_atom": 13.67, "density_g_per_cm3": 5.22, "formation_energy_eV_per_atom": -3.231, "band_gap_eV": 5.34, "least_direct_gap_eV": 5.52, "magnetic_order": "none"}, "measured": ["Measured at an unlisted temperature: a = 3.933 Å, b = 26.726 Å and c = 5.683 Å (Ishizawa et al., Acta Crystallographica B 31, 1912, 1975; COD 2106522). The relaxed volume is 0.7% larger. In the measured cell, the relaxed fractional coordinates put every atom within 0.13 Å of its measured place."], "notes_on_the_results": {"notes": ["Relaxed Sr₂Nb₂O₇: space group Cmc2_1, 22 atoms in the primitive cell, 13.67 Å³ per atom, 5.22 g/cm³", "Neighbours: Sr1 has 12 O at 2.54 to 3.00 Å [SrO₁₂ cuboctahedron]. Sr2 has 9 O (7 at 2.45 to 2.93 and 2 at 3.42 Å) [1 more O at 3.57 Å]. Nb1 has 6 O at 1.80 to 2.30 Å [NbO₆ octahedron, uneven bonds, angles 81 to 99°]. Nb2 has 6 O (5 at 1.81 to 1.99 and 1 at 2.26 Å) [NbO₆ octahedron, uneven bonds, angles 79 to 102°]. O1 has 2 Nb at 1.99 Å (163° apart) and 3 Sr (1 at 2.68, 1 at 2.71 and 1 at 2.99 Å). O2 has 2 Nb at 2.00 Å (160° apart) and 2 Sr at 2.66 and 2.93 Å. O3 and O4 have 1 Nb at 1.80 to 1.85 Å and 3 Sr at 2.45 to 2.78 Å. O5 has 2 Nb at 1.81 and 2.30 Å (168° apart) and 4 Sr (2 at 3.00 and 2 at 3.42 Å). O6 has 2 Nb at 1.95 and 2.07 Å (147° apart) and 2 Sr at 2.54 Å. O7 has 2 Nb at 1.95 and 2.26 Å (174° apart) and 4 Sr (2 at 2.72 and 2 at 2.88 Å). The shortest Sr–Nb distance is 3.46 Å, Nb–Nb 3.86 Å and Sr–Sr 3.94 Å.", "Formation energy: −3.231 eV per atom, from fcc Sr (space group Fm-3m, ferromagnetic in the lowest state that our search found in r²SCAN0, unlike the real metal), bcc Nb (space group Im-3m) and O₂ molecules.", "Magnetism: no moments.", "r²SCAN had relaxed the crystal to 13.88 Å³ per atom.", "Band gap (r²SCAN0): 5.34 eV, indirect, from the zone-boundary point k = (0.5, 0.5, 0) to Γ. The least direct gap is 5.52 eV, at Γ. On this structure r²SCAN's gap is 3.26 eV, and its least direct gap is 3.41 eV. Here k is in the reciprocal axes of the conventional cell."]}, "run_times": {"this_calculation": ["r²SCAN single point, 3 runs (22 atoms): from 7 s (15 k-points) to 28 s (160 k-points) on 4 vCPUs (AMD EPYC), summing to 53 s.", "r²SCAN single point (22 atoms, 160 k-points): 10 s on 16 vCPUs (AMD EPYC).", "r²SCAN relaxation (22 atoms, 40 k-points, 8 steps): 25 s on 4 vCPUs (AMD EPYC 9R45).", "r²SCAN0 relaxation (22 atoms, 15 k-points, 6 steps): 38 s on 16 vCPUs (AMD EPYC).", "r²SCAN single point with band energies (22 atoms, 40 k-points, bands at 62 k-points): 18 s on 16 vCPUs (Intel Xeon).", "r²SCAN single point with band energies (22 atoms, 40 k-points, bands at 10 k-points): 12 s on 4 vCPUs (AMD EPYC).", "r²SCAN0 single point with band energies (22 atoms, 36 k-points, bands at 1 k-point): 35 s on 16 vCPUs (AMD EPYC).", "Together these used 33 vCPU-minutes."]}}